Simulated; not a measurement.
{"material": "amorphous Si₅₄H₄₆ at 1.643 g/cm³", "family": "covalent amorphous films", "design": {"base": "Si", "second": "H", "second_percent": 46, "third": null, "third_percent": 0, "fourth": null, "fourth_percent": 0, "packing": 80}, "nominal_atomic_percent": {"H": 46.0, "Si": 54.0}, "method": "One cell of this glass, which learned potentials quenched from the melt and DFT then relaxed. One cell's values scatter about the glass's. Springs hindered gas molecules from forming while it was hot, and where there is Si they also hinder any O from bonding to C or H. The density is an input. So fast a quench leaves far more dangling bonds than a real film has, and the composition may really crystallise or unmix. VASP then calculated the cells in r²SCAN+rVV10 at one k-point, without spin. A cell counts as relaxed if no force is over 0.15 eV/Å. A learned potential proposes how the ions follow a strain or a field, and directions in which it slides are pinned. That can leave one cell's modulus a fifth too high. The moduli are Voigt's averages, an upper bound. Neighbours are counted within 0.4 Å of the sum of their covalent radii but not across four-membered rings, and their means are over the atoms other than hydrogen. The mean bond length averages each kind of bond's median, and leaves out bonds to hydrogen. The formation energy is from the elements' crystals and molecules, whose runs had their own cutoff and k-meshes, with no correction. The electrons' responses are plain r²SCAN's. The spectrum is of independent electrons on a finer mesh, with the empty bands raised by HSE06's shift. The index is at 633 nm, from ε∞ in a finite field, with that spectrum's dispersion. A defect's absorption can pull a cell's index below √ε∞.", "check_against_measurements": {"summary": "Against measurements on deposited films, at their measured densities, this method's mean error, and its root-mean-square error in a change, were: Young's modulus 15% high and 31% (9 cases, and 4 with no value); index 31% high and 76% (10 cases, and 7 with no value); dielectric constant κ 4% low and 23% (13 cases, and 1 with no value). Over amorphous materials of all sorts, they were 1% high and 2% for 50 bond lengths, and 1% high and 13% for 53 coordination numbers. The index did no better than predicting no change. No formation energy or thermal conductivity was compared.", "properties": {"Young's modulus": {"bar": "missed, with an error in a change of 31%, against a bar of 22% and 143% for predicting no change", "least_change_taken_as_resolved": "37%"}, "dielectric constant κ": {"bar": "missed, with an error in a change of 23%, against a bar of 15% and 40% for predicting no change", "least_change_taken_as_resolved": "27%"}, "mean bond length": {"bar": "missed, with an error in a change of 2.7% among films, against a bar of 2% and 22% for predicting no change", "least_change_taken_as_resolved": "4%"}, "mean coordination number": {"bar": "missed, with an error in a change of 13% (15% among films), against a bar of 10% and 69% for predicting no change", "least_change_taken_as_resolved": "17%"}}, "failed": {"refractive index": "an error in a change of 76%, against a bar of 3.5% and 18% for predicting no change"}}, "atoms_in_the_cell": {"H": 68, "Si": 80}, "density_g_per_cm3": 1.643, "youngs_modulus_gpa": 30.616, "mean_coordination": 3.975, "mean_bond_length_angstrom": 2.34, "formation_energy_ev_per_atom": 0.158, "pressure_gpa": 0.594, "bulk_modulus_gpa": 21.151, "shear_modulus_gpa": 12.161, "hse06_gap_between_levels_at_gamma_ev": 0.191, "failures": ["It gave no response to a field. Its gap in r²SCAN is under 0.25 eV, which is too narrow for a finite field."], "structure_from_the_learned_potential": {"cubic_cell_side_angstrom": 13.276, "positions_angstrom": {"H": [[9.045, 5.282, 10.65], [6.591, 3.5, 6.128], [9.906, 0.338, 11.787], [7.813, 0.001, 9.713], [11.0, 10.689, 7.519], [5.989, 1.832, 6.985], [6.089, 12.176, 11.375], [10.463, 9.668, 10.11], [0.801, 6.28, 9.219], [3.527, 7.509, 3.451], [12.519, 10.437, 3.919], [9.669, 11.447, 4.784], [12.664, 8.743, 0.452], [3.451, 3.665, 2.461], [5.826, 1.551, 10.371], [9.284, 2.381, 5.424], [1.7, 11.151, 0.337], [3.057, 10.713, 9.616], [3.563, 4.492, 11.816], [3.949, 6.606, 5.563], [8.882, 11.842, 8.11], [8.858, 7.02, 11.459], [10.643, 12.478, 6.118], [0.169, 3.569, 10.6], [7.116, 3.486, 0.437], [4.874, 3.259, 4.497], [7.136, 10.591, 1.949], [4.929, 6.479, 10.899], [1.924, 4.51, 9.686], [8.458, 13.262, 5.156], [11.203, 8.02, 11.991], [10.935, 12.376, 1.816], [0.995, 7.696, 3.366], [12.416, 11.081, 10.874], [12.697, 12.27, 4.236], [9.365, 11.03, 1.195], [10.559, 10.776, 12.263], [4.723, 12.774, 9.761], [1.541, 6.621, 10.851], [4.746, 10.823, 7.727], [8.689, 11.073, 10.796], [6.417, 5.97, 8.806], [0.896, 10.43, 2.242], [7.747, 11.619, 12.976], [1.614, 8.054, 1.179], [4.329, 2.643, 13.129], [10.664, 7.115, 9.82], [1.73, 10.983, 4.394], [2.213, 5.782, 6.483], [9.496, 5.645, 0.207], [3.195, 5.581, 3.838], [7.457, 0.142, 1.102], [5.038, 1.59, 1.629], [2.598, 10.308, 6.778], [8.032, 9.528, 8.352], [3.411, 8.256, 11.398], [7.281, 2.011, 4.796], [4.85, 7.751, 8.402], [1.213, 13.187, 7.719], [7.985, 4.863, 7.267], [7.145, 0.035, 7.401], [1.074, 8.369, 8.305], [8.297, 3.014, 10.481], [2.345, 8.596, 5.128], [4.878, 5.305, 0.772], [10.903, 12.368, 9.906], [6.585, 9.273, 10.188], [12.756, 11.893, 13.241]], "Si": [[10.927, 3.329, 12.208], [9.5, 3.741, 4.852], [10.514, 0.515, 1.629], [12.452, 10.567, 7.206], [2.83, 11.699, 12.814], [12.817, 3.631, 7.976], [6.474, 7.617, 4.083], [1.894, 6.669, 0.698], [5.964, 4.154, 4.97], [6.392, 11.261, 12.503], [0.827, 5.013, 1.895], [11.723, 5.247, 2.299], [1.623, 13.146, 11.361], [9.761, 7.356, 6.787], [13.103, 12.673, 7.871], [13.202, 3.989, 5.668], [7.725, 8.523, 7.296], [13.082, 5.93, 8.186], [0.598, 1.282, 1.281], [9.398, 5.009, 6.805], [7.492, 0.658, 4.257], [1.894, 0.833, 4.753], [5.386, 6.285, 5.699], [0.055, 9.918, 10.789], [4.528, 0.293, 2.151], [3.279, 3.538, 7.144], [8.284, 0.935, 2.052], [10.088, 4.396, 0.782], [4.239, 6.648, 0.669], [0.652, 6.398, 12.016], [13.045, 8.968, 8.711], [1.178, 3.32, 0.315], [9.681, 10.091, 11.291], [5.362, 13.063, 4.275], [1.012, 8.04, 4.811], [8.886, 7.995, 1.263], [6.016, 7.019, 7.837], [8.557, 10.147, 2.066], [11.474, 0.379, 6.489], [10.948, 1.015, 12.615], [13.049, 0.0, 12.765], [3.725, 0.034, 5.989], [10.573, 8.405, 4.812], [12.125, 1.668, 2.843], [4.654, 7.928, 2.583], [8.56, 8.254, 12.226], [2.239, 0.177, 2.545], [2.657, 1.78, 10.553], [9.106, 10.16, 4.308], [12.878, 0.413, 4.635], [8.187, 6.551, 2.953], [5.195, 10.769, 4.635], [2.134, 10.93, 10.76], [0.799, 6.131, 6.114], [4.652, 0.978, 9.654], [10.49, 7.181, 2.826], [2.506, 4.35, 3.39], [13.073, 4.157, 11.916], [11.662, 0.302, 9.45], [4.66, 7.585, 11.857], [10.504, 3.619, 8.376], [7.097, 9.533, 5.243], [4.774, 11.661, 0.827], [3.866, 11.044, 6.548], [8.144, 3.205, 1.486], [12.564, 9.543, 5.102], [1.75, 3.265, 8.896], [9.508, 3.886, 10.462], [7.733, 4.34, 3.428], [3.165, 3.171, 12.375], [6.437, 9.061, 11.661], [11.636, 3.676, 3.965], [8.297, 13.184, 8.315], [10.083, 1.388, 8.026], [4.588, 1.65, 7.438], [2.014, 11.114, 2.936], [4.165, 10.195, 2.571], [11.341, 7.388, 8.52], [12.627, 8.3, 12.31], [2.009, 3.083, 5.242]]}}, "structure_relaxed_by_dft": {"cubic_cell_side_angstrom": 13.276, "positions_angstrom": {"H": [[8.976, 5.239, 10.629], [6.645, 3.449, 6.111], [9.894, 0.4, 11.762], [7.72, 13.241, 9.596], [11.009, 10.681, 7.558], [5.979, 1.763, 6.984], [6.162, 12.201, 11.379], [10.487, 9.638, 10.096], [0.634, 6.218, 9.332], [3.495, 7.527, 3.488], [12.527, 10.481, 3.977], [9.699, 11.456, 4.786], [12.628, 8.657, 0.496], [3.404, 3.581, 2.393], [5.809, 1.504, 10.403], [9.261, 2.404, 5.419], [1.754, 11.143, 0.336], [2.971, 10.712, 9.554], [3.522, 4.538, 11.803], [3.958, 6.592, 5.595], [8.902, 11.834, 8.014], [8.839, 7.007, 11.44], [10.651, 12.42, 6.173], [0.219, 3.547, 10.617], [7.232, 3.462, 0.368], [4.893, 3.291, 4.46], [7.15, 10.593, 1.993], [4.615, 6.674, 10.874], [1.901, 4.532, 9.667], [8.484, 0.007, 5.106], [11.217, 7.96, 11.967], [10.988, 12.372, 1.778], [0.934, 7.677, 3.386], [12.386, 11.05, 10.911], [12.723, 12.251, 4.253], [9.389, 11.042, 1.228], [10.47, 10.833, 12.225], [4.668, 12.74, 9.792], [1.614, 6.656, 10.839], [4.7, 10.789, 7.715], [8.628, 11.014, 10.677], [6.429, 6.004, 8.848], [0.896, 10.446, 2.239], [7.818, 11.582, 12.984], [1.693, 8.087, 1.142], [4.352, 2.681, 13.103], [10.612, 7.064, 9.827], [1.756, 10.995, 4.404], [2.201, 5.808, 6.496], [9.493, 5.634, 0.245], [3.363, 5.535, 3.753], [7.451, 0.158, 1.042], [5.051, 1.611, 1.629], [2.561, 10.265, 6.715], [8.06, 9.551, 8.383], [3.345, 8.521, 11.744], [7.28, 2.035, 4.696], [4.843, 7.781, 8.395], [1.207, 13.263, 7.767], [7.975, 4.844, 7.296], [7.143, 13.272, 7.243], [1.072, 8.307, 8.37], [8.378, 2.914, 10.477], [2.373, 8.584, 5.101], [4.941, 5.293, 0.769], [10.777, 12.263, 9.769], [6.552, 9.268, 10.188], [12.757, 11.886, 13.228]], "Si": [[10.977, 3.365, 12.207], [9.502, 3.765, 4.851], [10.52, 0.503, 1.607], [12.474, 10.555, 7.275], [2.86, 11.708, 12.784], [12.83, 3.56, 7.947], [6.469, 7.641, 4.118], [1.942, 6.678, 0.702], [5.995, 4.149, 4.983], [6.448, 11.273, 12.506], [0.852, 5.056, 1.923], [11.75, 5.275, 2.316], [1.635, 13.175, 11.379], [9.741, 7.376, 6.792], [13.119, 12.691, 7.923], [13.242, 3.987, 5.657], [7.721, 8.555, 7.323], [13.026, 5.876, 8.199], [0.592, 1.292, 1.296], [9.378, 5.03, 6.806], [7.477, 0.651, 4.222], [1.892, 0.854, 4.765], [5.404, 6.278, 5.723], [0.043, 9.897, 10.834], [4.529, 0.312, 2.141], [3.345, 3.568, 7.16], [8.286, 0.908, 2.023], [10.129, 4.394, 0.803], [4.283, 6.628, 0.711], [0.731, 6.398, 12.006], [13.044, 8.922, 8.76], [1.192, 3.342, 0.348], [9.647, 10.086, 11.238], [5.341, 13.06, 4.274], [1.014, 8.046, 4.83], [8.899, 7.995, 1.242], [6.022, 7.038, 7.858], [8.577, 10.141, 2.083], [11.457, 0.349, 6.515], [10.964, 1.042, 12.59], [13.054, 13.275, 12.767], [3.698, 0.009, 6.004], [10.611, 8.407, 4.842], [12.106, 1.673, 2.857], [4.638, 7.923, 2.624], [8.551, 8.247, 12.207], [2.242, 0.185, 2.554], [2.643, 1.803, 10.548], [9.139, 10.158, 4.323], [12.875, 0.401, 4.649], [8.168, 6.586, 2.942], [5.197, 10.76, 4.612], [2.11, 10.95, 10.742], [0.777, 6.149, 6.147], [4.632, 0.95, 9.673], [10.483, 7.192, 2.854], [2.562, 4.347, 3.367], [13.131, 4.173, 11.914], [11.541, 0.236, 9.421], [4.579, 7.705, 11.948], [10.515, 3.635, 8.358], [7.113, 9.563, 5.264], [4.804, 11.675, 0.812], [3.834, 11.012, 6.517], [8.19, 3.19, 1.486], [12.592, 9.573, 5.15], [1.773, 3.272, 8.877], [9.528, 3.869, 10.461], [7.742, 4.357, 3.408], [3.168, 3.201, 12.366], [6.43, 9.074, 11.668], [11.648, 3.69, 3.974], [8.259, 13.159, 8.213], [10.029, 1.416, 7.982], [4.573, 1.618, 7.446], [2.027, 11.116, 2.937], [4.179, 10.198, 2.543], [11.306, 7.365, 8.54], [12.632, 8.25, 12.337], [2.065, 3.107, 5.243]]}}, "run_times": ["melt and quenches on learned NEPs in LAMMPS, and an anneal on PET-MAD-S 1.6, 6 runs (147 to 148 atoms): 6,766 to 7,175 s each on 4 vCPUs (AMD EPYC).", "r²SCAN+rVV10 relaxation in VASP, 6 runs (147 to 148 atoms): 371 to 2,875 s each on 16 vCPUs (AMD EPYC, Intel Xeon).", "r²SCAN response to a field in VASP, with no result, 2 runs: 110 to 171 s each on 16 vCPUs (AMD EPYC).", "r²SCAN+rVV10 elastic constants in VASP, 6 runs (147 to 148 atoms): 719 to 2,923 s each on 16 vCPUs (AMD EPYC, Intel Xeon).", "HSE06 levels in VASP, 4 runs (147 to 148 atoms): 98 to 131 s each on 16 vCPUs (AMD EPYC).", "r²SCAN optical spectrum in VASP, 4 runs (147 to 148 atoms): 444 to 613 s each on 16 vCPUs (AMD EPYC).", "r²SCAN response to a field in VASP, 2 runs (147 to 148 atoms): 1,126 to 1,496 s each on 16 vCPUs (AMD EPYC).", "r²SCAN+rVV10 force constants in VASP, 2 runs (147 to 148 atoms): 491 to 1,116 s each on 16 vCPUs (AMD EPYC)."]}